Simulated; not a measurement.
{"material": "amorphous SiO₂/largely crystalline HfO₂ with an oxide layer of 75% Eu and 25% Rb", "family": "dipole layers between amorphous silica and largely crystalline hafnia", "design": {"dopant": "Rb", "codopant": "Eu", "share": 75}, "added_cations_1e14_per_cm2": {"Eu": 5.44, "Rb": 1.81}, "method": "Learned potentials made this structure. NEP89 quenched the two films, and PET-MAD relaxed them, and then, with every mass set to 25 u, melted the middle of the stack at 5000 K, held it at 3200 K for 4.5 ps, cooled it to 1400 K in 9 ps and then to 100 K, and relaxed it. r²SCAN in VASP at 420 eV (PAW, Γ point, dipole correction) then relaxed it for up to 12 steps, towards 0.12 eV/Å. Atoms tagged 0 stayed where the potentials put them, and those tagged 2 moved as one body. A threshold shift is the vacuum step of a blank, which is the same stack with a layer of HfO₂, less this stack's. The learned potential is poor for open 4f shells, so it melted Y in place of Eu, and only the DFT relaxation tells the two apart. There Eu is trivalent, with its 4f electrons held in the core, so their levels are left out of the gap. Our DFT code has no PAW file of Eu, Gd or Yb with 4f in the core, so VASP calculated these cells. The undoped ones are our DFT code's.", "check_against_measurements": "This method missed its check: for six elements, differences between mean shifts were 0.32 V off, where 0.25 was allowed and predicting no change gives 0.44. That supports a large change's direction, and not its size. The other quantities are unchecked. No measured shift was compared for Eu. No measured shift was compared for Rb.", "limits": "There is no silicon channel, gate metal or fixed charge, and the layer was put at the interface by hand. The potentials have no explicit long-range electrostatics. PET-MAD's energies favour large dipoles more than r²SCAN's do, so it probably exaggerates differences between layers. The slab's free faces can set its gap. The melt's height is fixed by an assumed volume for each oxide, which the added thickness mostly repeats.", "note": "This is one small glass. Its step scatters from glass to glass by 0.6 to 1.2 V, depending on the layer, so only the mean of many is a prediction. A state's shares are of its weight inside VASP's PAW spheres, and another division would give other shares.", "zero_of_the_shifts": "The blank only adds HfO₂ to HfO₂, which should shift nothing, yet its vacuum step lies 0.26 ± 0.05 V from that of the stack with no layer, for an unknown cause. So the zero of these shifts is unsure by about that much, and those from the blank were mostly more negative than the measured ones.", "threshold_shift_of_all_cells_V": {"mean": -0.809, "standard_error": 0.083, "cells": 127, "mean_from_the_stack_with_no_layer": -0.547}, "r2SCAN": {"vacuum_step_hafnia_less_silica_eV": 0.353, "slab_gap_eV": 3.883, "highest_filled_state_shares": {"O": 0.77, "Si": 0.0, "Hf": 0.01, "Eu": 0.22, "Rb": 0.0}, "lowest_empty_state_shares": {"O": 0.51, "Si": 0.29, "Hf": 0.03, "Eu": 0.15, "Rb": 0.02}, "threshold_shift_V": -1.269, "largest_force_left_eV_per_angstrom": 0.097, "dopants": {"Eu": {"effective_coordination_number": 4.9, "oxygen_bond_angstrom": 2.283, "share_of_its_oxygens_on_Si": 0.28, "share_of_its_oxygens_on_Hf": 0.56}, "Rb": {"effective_coordination_number": 4.06, "oxygen_bond_angstrom": 2.873, "share_of_its_oxygens_on_Si": 0.88, "share_of_its_oxygens_on_Hf": 0.0}}, "Si_O_Si_bridges": 45, "oxygens_on_one_Si": 6, "O_O_bonds": 0}, "structure_from_the_learned_potentials": {"cell_angstrom": [10.5, 10.5, 30.0], "elements": "O O O O O O O O O O Si O O Si O Si O Si Si Si O O Si O Si Si O O O O O O O O O Si Si Si Si O O O O Si Si Si Si O O O O O O Si O Si Si Si O Si Si O O O Si O O O O O O O O O Hf O O Hf O O O O Hf Hf O Hf Hf O O O O O O O Hf Hf Hf O O O Hf O O O O Hf O O O O O Hf Hf O O O O Hf O O O Hf Hf O O Hf Hf O O O Hf O Hf O O Hf Hf O Hf O Hf O O O O Eu Eu O Eu O O O O O O Eu Rb Rb O O Eu Eu", "tags": "111111010110011001101100110001111110100000001100101011010100010101000000212212122222111121121111122112211112221212222211212122112222211111212211111111111111111111", "positions_angstrom": [[2.064, 4.987, 12.0], [2.984, 8.857, 11.88], [9.352, 10.051, 11.047], [1.268, 0.423, 10.266], [10.013, 4.733, 11.175], [0.343, 3.926, 13.64], [4.453, 9.65, 7.002], [0.924, 2.238, 15.643], [8.537, 1.467, 6.553], [8.811, 6.937, 11.108], [3.636, 5.388, 11.976], [7.376, 3.233, 5.24], [0.946, 4.693, 7.242], [3.842, 2.55, 12.596], [5.751, 0.095, 10.815], [6.876, 3.673, 9.164], [5.668, 2.308, 6.765], [5.882, 0.191, 12.429], [1.713, 1.979, 10.465], [7.638, 4.477, 6.281], [7.583, 4.666, 10.236], [6.963, 2.127, 9.696], [7.037, 1.801, 6.026], [3.736, 7.984, 9.061], [1.528, 3.351, 14.648], [10.329, 10.27, 9.784], [4.227, 7.091, 6.654], [0.634, 2.072, 6.834], [2.06, 8.692, 7.136], [8.269, 8.569, 13.006], [4.068, 6.693, 12.895], [3.976, 5.715, 10.432], [7.452, 0.473, 12.783], [0.734, 2.6, 11.572], [0.052, 7.276, 13.24], [10.15, 5.696, 7.266], [8.97, 7.081, 12.796], [1.544, 3.213, 7.572], [5.978, 0.838, 9.413], [6.539, 0.26, 5.649], [0.088, 8.867, 8.968], [5.784, 6.479, 8.631], [7.687, 3.846, 7.779], [4.573, 2.698, 7.891], [4.387, 8.22, 12.208], [4.758, 6.966, 9.77], [0.469, 8.68, 7.386], [9.09, 5.178, 6.141], [5.402, 7.791, 10.993], [5.279, 3.87, 8.806], [5.294, 9.301, 13.071], [10.352, 9.984, 6.61], [3.182, 2.094, 11.177], [8.816, 10.041, 12.627], [9.738, 0.863, 8.74], [0.68, 4.138, 12.078], [5.798, 6.813, 7.024], [8.971, 5.584, 10.276], [4.536, 1.378, 8.847], [9.944, 0.983, 7.14], [3.575, 8.362, 7.472], [8.189, 5.942, 13.544], [6.461, 5.6, 6.195], [2.75, 2.668, 13.786], [6.073, 9.755, 6.865], [5.05, 1.512, 12.948], [9.519, 5.755, 8.759], [6.605, 8.215, 6.713], [3.15, 3.108, 7.231], [6.627, 10.364, 8.281], [1.504, 2.949, 9.159], [10.481, 7.232, 6.869], [4.627, 1.323, 22.942], [7.98, 5.14, 19.145], [1.125, 8.044, 24.332], [1.122, 9.298, 22.749], [9.917, 2.683, 20.755], [6.373, 5.459, 23.231], [10.164, 8.618, 16.533], [1.127, 6.572, 22.944], [6.373, 4.085, 24.702], [8.121, 9.3, 22.749], [9.874, 5.461, 23.232], [4.626, 2.792, 24.333], [4.797, 7.699, 18.966], [1.211, 3.76, 20.62], [9.805, 1.108, 19.34], [8.046, 7.68, 18.861], [8.124, 6.575, 22.942], [1.014, 10.255, 19.155], [1.035, 7.39, 19.168], [1.127, 4.046, 22.752], [6.397, 7.872, 20.939], [6.336, 10.452, 21.144], [2.936, 6.456, 19.16], [1.082, 8.9, 20.608], [2.882, 1.059, 19.262], [2.876, 1.645, 24.759], [2.874, 4.086, 24.71], [9.762, 7.902, 20.802], [8.146, 3.761, 20.617], [9.87, 1.646, 24.759], [2.876, 6.896, 24.76], [6.346, 5.196, 21.137], [9.945, 5.199, 20.902], [6.357, 6.393, 19.528], [2.838, 2.6, 20.786], [6.374, 9.336, 24.707], [8.125, 1.328, 22.933], [4.624, 6.574, 22.94], [2.875, 0.33, 17.347], [9.872, 0.21, 23.232], [4.547, 3.79, 20.606], [6.373, 6.894, 24.759], [9.874, 6.896, 24.758], [4.63, 9.299, 22.747], [4.621, 4.047, 22.751], [2.874, 0.21, 23.232], [8.028, 2.329, 19.12], [2.924, 10.403, 21.008], [1.123, 1.323, 22.949], [4.635, 9.008, 20.651], [4.626, 8.044, 24.331], [9.768, 10.429, 21.076], [2.875, 9.337, 24.701], [8.124, 2.794, 24.328], [6.325, 1.256, 19.578], [6.335, 2.699, 20.967], [8.124, 4.052, 22.746], [6.379, 1.643, 24.756], [8.123, 8.044, 24.333], [9.873, 4.088, 24.703], [6.377, 0.207, 23.231], [1.634, 4.811, 18.929], [2.924, 7.886, 20.693], [9.719, 6.439, 19.217], [8.099, 9.015, 20.681], [9.571, 0.733, 17.352], [1.124, 2.796, 24.336], [4.749, 10.289, 19.082], [2.875, 5.458, 23.236], [9.869, 9.337, 24.704], [7.922, 10.314, 19.145], [2.899, 5.171, 21.1], [4.63, 2.303, 19.079], [1.038, 7.037, 16.015], [0.911, 0.03, 16.396], [10.147, 5.749, 17.344], [8.237, 9.335, 17.172], [2.897, 7.158, 17.236], [1.072, 2.28, 18.873], [1.992, 8.946, 15.089], [4.478, 4.064, 12.46], [6.222, 9.042, 16.456], [10.076, 10.477, 13.512], [4.231, 9.049, 17.168], [6.086, 6.664, 14.937], [7.913, 3.347, 13.004], [4.708, 5.175, 19.102], [1.824, 4.635, 15.61], [1.245, 9.056, 13.125], [0.61, 3.803, 17.289]]}, "structure_after_r2SCAN": {"cell_angstrom": [10.5, 10.5, 30.0], "elements": "O O O O O O O O O O Si O O Si O Si O Si Si Si O O Si O Si Si O O O O O O O O O Si Si Si Si O O O O Si Si Si Si O O O O O O Si O Si Si Si O Si Si O O O Si O O O O O O O O O Hf O O Hf O O O O Hf Hf O Hf Hf O O O O O O O Hf Hf Hf O O O Hf O O O O Hf O O O O O Hf Hf O O O O Hf O O O Hf Hf O O Hf Hf O O O Hf O Hf O O Hf Hf O Hf O Hf O O O O Eu Eu O Eu O O O O O O Eu Rb Rb O O Eu Eu", "tags": "111111010110011001101100110001111110100000001100101011010100010101000000212212122222111121121111122112211112221212222211212122112222211111212211111111111111111111", "positions_angstrom": [[2.046, 5.03, 11.994], [2.993, 8.727, 11.913], [9.339, 10.054, 11.057], [1.248, 0.425, 10.266], [10.022, 4.778, 11.108], [0.228, 4.003, 13.571], [4.453, 9.65, 7.002], [0.382, 2.062, 15.328], [8.537, 1.467, 6.553], [8.704, 6.937, 11.076], [3.64, 5.362, 12.002], [7.376, 3.233, 5.24], [0.946, 4.693, 7.242], [3.727, 2.513, 12.673], [5.723, 0.12, 10.821], [6.876, 3.673, 9.164], [5.668, 2.308, 6.765], [5.815, 0.191, 12.442], [1.683, 1.982, 10.474], [7.638, 4.477, 6.281], [7.567, 4.66, 10.234], [6.97, 2.123, 9.676], [7.037, 1.801, 6.026], [3.736, 7.984, 9.061], [1.242, 3.226, 14.642], [10.313, 10.268, 9.792], [4.227, 7.091, 6.654], [0.634, 2.072, 6.834], [2.06, 8.692, 7.136], [8.14, 8.56, 12.929], [4.13, 6.626, 12.939], [3.999, 5.695, 10.456], [7.394, 0.487, 12.785], [0.697, 2.637, 11.552], [-0.193, 7.094, 13.279], [10.15, 5.696, 7.266], [8.734, 7.034, 12.77], [1.544, 3.213, 7.572], [5.978, 0.838, 9.413], [6.539, 0.26, 5.649], [0.088, 8.867, 8.968], [5.784, 6.479, 8.631], [7.687, 3.846, 7.779], [4.573, 2.698, 7.891], [4.425, 8.156, 12.259], [4.758, 6.961, 9.785], [0.469, 8.68, 7.386], [9.09, 5.178, 6.141], [5.42, 7.77, 11.006], [5.279, 3.87, 8.806], [5.278, 9.297, 13.072], [10.352, 9.984, 6.61], [3.132, 2.067, 11.215], [8.73, 10.019, 12.62], [9.738, 0.863, 8.74], [0.655, 4.188, 12.042], [5.798, 6.813, 7.024], [8.935, 5.594, 10.256], [4.536, 1.378, 8.847], [9.944, 0.983, 7.14], [3.575, 8.362, 7.472], [7.88, 5.923, 13.478], [6.461, 5.6, 6.195], [2.581, 2.647, 13.824], [6.073, 9.755, 6.865], [4.938, 1.467, 13.005], [9.519, 5.755, 8.759], [6.605, 8.215, 6.713], [3.15, 3.108, 7.231], [6.627, 10.364, 8.281], [1.504, 2.949, 9.159], [10.481, 7.232, 6.869], [3.753, 1.065, 22.713], [7.11, 4.908, 18.926], [0.251, 7.786, 24.103], [0.248, 9.04, 22.52], [9.04, 2.446, 20.522], [5.5, 5.202, 23.002], [9.373, 8.46, 16.144], [0.253, 6.315, 22.715], [5.499, 3.827, 24.473], [7.247, 9.042, 22.52], [9.001, 5.204, 23.003], [3.753, 2.535, 24.104], [3.935, 7.453, 18.797], [0.34, 3.512, 20.428], [8.959, 0.892, 19.139], [7.22, 7.434, 18.639], [7.25, 6.318, 22.713], [0.126, 10.035, 18.922], [0.148, 7.206, 18.915], [0.254, 3.789, 22.523], [5.554, 7.638, 20.718], [5.489, 10.199, 20.919], [2.055, 6.22, 18.993], [0.204, 8.683, 20.375], [2.054, 0.844, 19.072], [2.003, 1.387, 24.53], [2.0, 3.828, 24.481], [8.899, 7.65, 20.578], [7.262, 3.528, 20.402], [8.996, 1.389, 24.53], [2.003, 6.639, 24.531], [5.486, 4.947, 20.912], [9.048, 4.951, 20.717], [5.491, 6.172, 19.333], [1.99, 2.378, 20.576], [5.5, 9.079, 24.478], [7.251, 1.07, 22.704], [3.751, 6.317, 22.711], [2.061, 0.195, 17.167], [8.998, -0.048, 23.004], [3.69, 3.551, 20.403], [5.5, 6.636, 24.53], [9.001, 6.638, 24.529], [3.757, 9.042, 22.518], [3.748, 3.79, 22.522], [2.0, -0.047, 23.003], [7.153, 2.103, 18.914], [2.053, 10.159, 20.783], [0.25, 1.065, 22.72], [3.775, 8.772, 20.429], [3.752, 7.786, 24.102], [8.912, 10.179, 20.855], [2.001, 9.08, 24.472], [7.251, 2.536, 24.099], [5.467, 1.02, 19.383], [5.47, 2.454, 20.76], [7.251, 3.794, 22.517], [5.505, 1.386, 24.527], [7.25, 7.787, 24.104], [8.999, 3.83, 24.474], [5.503, -0.05, 23.002], [0.601, 4.654, 18.781], [2.037, 7.668, 20.464], [8.895, 6.172, 19.031], [7.251, 8.776, 20.462], [8.787, 0.698, 17.105], [0.251, 2.538, 24.107], [3.91, 10.066, 18.884], [2.002, 5.2, 23.007], [8.996, 9.08, 24.475], [7.112, 10.102, 18.928], [2.023, 4.927, 20.878], [3.784, 2.08, 18.884], [0.245, 6.783, 15.828], [0.126, -0.113, 16.1], [9.234, 5.507, 17.076], [7.42, 9.114, 16.933], [2.065, 6.881, 17.098], [0.254, 2.061, 18.723], [1.631, 8.74, 15.072], [4.4, 4.008, 12.526], [5.432, 8.66, 16.202], [9.976, 10.385, 13.555], [3.355, 8.79, 16.874], [5.904, 6.022, 15.271], [7.911, 3.299, 13.011], [3.831, 4.946, 18.925], [1.378, 4.368, 15.771], [1.127, 8.855, 13.051], [-0.29, 3.497, 17.08]]}, "run_times": ["melt and quench of 2 cells with the learned potential PET-MAD, 64 runs (162 atoms): 2,958 to 5,435 s each on 4 vCPUs (AMD EPYC, Intel Xeon).", "r²SCAN relaxation in VASP, 127 runs (162 atoms): 1,085 to 6,194 s each on 16 vCPUs (AMD EPYC, Intel Xeon).", "HSE06 single point in VASP, 4 runs (162 atoms): 1,265 to 1,934 s each on 16 vCPUs (AMD EPYC, Intel Xeon)."]}